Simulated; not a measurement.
{"formula": "ScB2", "space_group": "P6/mmm", "property": "surface energy and work function", "of": {"face": "(1 0 -1 1)", "termination": "B, with Sc at 0.36 Å beneath it as cut"}, "method": {"name": "r²SCAN on a slab", "program": "dft", "known_error": "In our r²SCAN tests, work functions were 0.2 eV too low on average and up to 0.7 (37 faces of 16 crystals), and five elements' mean surface energies within 21% of measurement; compounds' are untested."}, "notes": ["The surface stress is rough: in our test on one face of a metal, it went from 0.8 to 1.9 N/m with the mesh and the thickness.", "The slab is bare and stoichiometric. A learned potential (PET-OMat) chose its cut and starting positions, from which r²SCAN relaxed it. A reconstruction may have been missed, and no other thickness was tried."], "values": {"surface_energy_J_per_m2": 2.45, "work_function_eV": 3.74, "tensile_surface_stress_averaged_over_directions_N_per_m": 1.8, "outer_atoms_move_out_from_slab_middle_A": {"B": -0.23}}, "measured": ["Measured on ScB2 (P6/mmm): work function 2.8 eV (Richardson value, stabilized emission, A = 4.6 A/cm2/K2, thermionic emission).", "Measured on ScB2 (P6/mmm): work function 2.9 eV (Richardson constant 4.6 A/cm2K2).", "Measured on ScB2 (P6/mmm): work function 2.9 eV (Richardson constant 4.6, thermionic emission)."], "structure": {"cell": {"a": 3.142, "c": 3.526}, "sites": [["Sc", "1a", 0, 0, 0], ["B", "2d", "1/3", "2/3", 0.5]], "relaxed_in": "r²SCAN", "starting_structure": "a measured one from the Crystallography Open Database", "slab": {"atoms": 21, "thickness_A": 15.1, "surface_cell": {"a": 3.14, "b": 4.72, "gamma": 70.6}}}, "ground_state": {"method": "r²SCAN", "program": "dft", "energy_above_hull_meV_per_atom": 0, "magnetic_order": "none"}, "notes_on_the_results": {"notes": ["The cut breaks 42.9 Sc–B (2.53 Å), 21.4 Sc–Sc (3.14 to 3.53 Å) and 7.1 B–B (1.81 Å) bonds per nm², for the two new faces together."]}, "run_times": {"this_property": ["The learned potential PET-OMat, first guess at the structure, which DFT may not use (3 atoms): 10 s on 4 vCPUs (AMD EPYC).", "The learned potential PET-OMat, screening and relaxations of candidate slabs, 3 runs (at most 112 atoms): from 21 s (1 face) to 91 s (12 faces) on 16 vCPUs, summing to 2.4 min.", "r²SCAN relaxation in a fixed cell, 4 runs (cell with vacuum): from 53 s (21 atoms, 144 k-points, 4 steps) to 1.9 min (36 atoms, 72 k-points, 5 steps) on 16 vCPUs, summing to 5.0 min.", "r²SCAN relaxation in a fixed cell (12 atoms, 144 k-points, cell with vacuum, 4 steps): 15 s on 4 vCPUs (AMD EPYC).", "r²SCAN single point, 5 runs: from 6 s (6 atoms, 3,420 k-points) to 56 s (36 atoms, 144 k-points, cell with vacuum) on 16 vCPUs, summing to 2.2 min.", "r²SCAN single point, 5 runs: from 4 s (3 atoms, 6,156 k-points) to 54 s (3 atoms, 10,044 k-points) on 4 vCPUs (Intel Xeon), summing to 2.2 min.", "Together these used 2.7 vCPU-hours.", "These runs were for 5 cuts of its faces together."]}}